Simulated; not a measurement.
{"material": "amorphous InLuO₃ on GaN", "family": "amorphous insulators on GaN and silicon carbide", "design": {"channel": "GaN", "host": "Lu", "guest": "In", "share": 0.5, "nitrogen": 0}, "what": "one cell of amorphous InLuO₃", "formula": "In22Lu22O66", "method": "Quenched from the melt with the learned potential PET-MAD, which also gave the vibrations, and relaxed with its cell in r²SCAN (our DFT code). The gap with vibrations is from one snapshot, so its difference from the gap at rest is noisy. A gap is at Γ. It passes over one filled level for every 20 anions, and up to as many empty ones that are spread over fewer than ten atoms. The optical permittivity is from r²SCAN in VASP.", "check_against_measurements": {"summary": "Barriers for holes were compared with 18 photoemission values from three groups, mostly of simple oxides on GaN. A change of insulator within one group's values was 0.63 eV off, against 1.03 eV for predicting no change, but among the metal oxides alone it was hardly better than predicting no change. Barriers for electrons failed the same check (1.6 eV off, no better than no change), and oxynitrides, the interface's own dipole and the other properties are unchecked.", "properties": {"barrier for holes": {"bar": "missed, with an error in a change of 0.63 eV, where 0.5 was allowed and predicting no change gives 1.03", "least_change_taken_as_resolved": "0.65 eV"}}, "failed": {"barrier for electrons": "an error in a change of 1.63 eV, against a bar of 0.50 and 1.60 for predicting no change"}}, "known_limit": "Against 12 measured cases on GaN and SiC, ten of this method's conduction edges were within about 0.8 eV, as often high as low. MgO's was about 3 eV too low, and that of an oxide of Al and Ti 1.5 eV too high. So a change in the barrier for electrons between insulators was no better than predicting none.", "caveats": ["By our own rule, a cell is partly crystallised if its cations' strongest Bragg peak is over half a perfect crystal's. Glassy ones have 0.15 to 0.4 of it, and some lie between.", "The hybrid's gaps of these glasses can miss those of real films by about 2 eV either way. Silica's is 9.9 eV against a measured 8.9 (Afanas'ev and Stesmans, 2000), and MgO's barriers on GaN are 2.3 eV for holes and 0.1 for electrons, against a measured 1.2 and 2.8 (Supardan and colleagues, 2019)."], "quench_ps": 14.4, "partly_crystallised": false, "density_g_cm3": 8.125, "optical_permittivity_zz": 3.948, "gap_ev": {"r2scan": 2.329, "hse06": 3.406, "dielectric_dependent_pbe0": 4.167, "dielectric_dependent_pbe0_with_vibrations": 4.071}, "cations": {"In": {"anions_around": 5.273, "median_bond_angstrom": 2.148}, "Lu": {"anions_around": 6.455, "median_bond_angstrom": 2.265}}, "largest_force_left_ev_angstrom": 0.021, "structure_from_learned_potential": {"lattice_angstrom": [[11.461, 0.0, 0.0], [0.0, 11.461, 0.0], [0.0, 0.0, 11.461]], "sites_fractional": [["Lu", 0.7369, 0.5744, 0.8908], ["O", 0.5276, 0.9462, 0.8917], ["O", 0.6506, 0.2866, 0.3577], ["Lu", 0.8441, 0.0714, 0.9034], ["In", 0.9024, 0.957, 0.2226], ["Lu", 0.8606, 0.726, 0.397], ["O", 0.6341, 0.4086, 0.5816], ["In", 0.8535, 0.2637, 0.3815], ["In", 0.2913, 0.6674, 0.7996], ["O", 0.1421, 0.5904, 0.7129], ["In", 0.3735, 0.0287, 0.8845], ["O", 0.429, 0.0827, 0.06], ["Lu", 0.1193, 0.9825, 0.0388], ["In", 0.5859, 0.2695, 0.9117], ["In", 0.1169, 0.2306, 0.8852], ["In", 0.4621, 0.2731, 0.4064], ["O", 0.2131, 0.5154, 0.4361], ["Lu", 0.4132, 0.0005, 0.2491], ["In", 0.3551, 0.191, 0.664], ["O", 0.8448, 0.4482, 0.3783], ["O", 0.0694, 0.1089, 0.5285], ["O", 0.9963, 0.9299, 0.8877], ["O", 0.3676, 0.532, 0.6848], ["Lu", 0.0426, 0.4815, 0.3721], ["O", 0.7238, 0.2273, 0.7941], ["O", 0.2769, 0.9931, 0.3979], ["In", 0.8466, 0.8396, 0.6995], ["O", 0.945, 0.626, 0.2666], ["O", 0.8476, 0.2901, 0.5633], ["O", 0.4988, 0.8221, 0.6553], ["O", 0.514, 0.1714, 0.5535], ["O", 0.0141, 0.8808, 0.6323], ["O", 0.4936, 0.858, 0.1429], ["Lu", 0.6116, 0.9737, 0.0523], ["Lu", 0.3397, 0.6152, 0.3516], ["Lu", 0.6822, 0.2135, 0.1802], ["O", 0.1903, 0.2574, 0.0598], ["O", 0.7621, 0.063, 0.56], ["O", 0.5498, 0.3137, 0.0979], ["O", 0.5894, 0.4481, 0.871], ["In", 0.9281, 0.0008, 0.5047], ["O", 0.689, 0.1436, 0.0038], ["O", 0.7429, 0.8416, 0.2937], ["O", 0.0372, 0.4174, 0.5638], ["Lu", 0.0279, 0.2399, 0.1642], ["Lu", 0.8548, 0.4877, 0.5778], ["O", 0.3553, 0.1893, 0.2797], ["O", 0.7385, 0.6131, 0.4906], ["Lu", 0.2214, 0.4402, 0.6054], ["O", 0.0783, 0.0631, 0.2304], ["In", 0.6129, 0.7298, 0.5562], ["O", 0.434, 0.2047, 0.8304], ["O", 0.6688, 0.5564, 0.2166], ["In", 0.0573, 0.6644, 0.129], ["O", 0.6842, 0.7346, 0.9728], ["O", 0.2984, 0.277, 0.508], ["Lu", 0.3626, 0.8934, 0.5464], ["O", 0.8626, 0.4823, 0.766], ["O", 0.5202, 0.651, 0.4166], ["O", 0.8366, 0.0811, 0.3405], ["O", 0.911, 0.6191, 0.0179], ["O", 0.6006, 0.0582, 0.2401], ["O", 0.2117, 0.6975, 0.2197], ["In", 0.1178, 0.72, 0.5723], ["O", 0.1966, 0.0742, 0.8857], ["O", 0.9585, 0.1951, 0.7881], ["O", 0.645, 0.6459, 0.7282], ["O", 0.5064, 0.8939, 0.3985], ["O", 0.7623, 0.9183, 0.8329], ["In", 0.5374, 0.4946, 0.7081], ["Lu", 0.864, 0.8074, 0.9718], ["In", 0.6831, 0.2205, 0.6155], ["Lu", 0.0147, 0.5745, 0.8484], ["O", 0.9855, 0.1396, 0.0133], ["O", 0.045, 0.3977, 0.9146], ["In", 0.3692, 0.2461, 0.1034], ["Lu", 0.1642, 0.8689, 0.3069], ["O", 0.263, 0.9216, 0.1589], ["In", 0.8625, 0.3331, 0.8668], ["O", 0.2474, 0.8642, 0.9252], ["In", 0.1806, 0.4479, 0.0418], ["O", 0.1665, 0.6196, 0.9711], ["O", 0.8872, 0.7042, 0.8081], ["O", 0.2503, 0.7641, 0.4478], ["In", 0.0209, 0.2495, 0.626], ["Lu", 0.3388, 0.7655, 0.0697], ["O", 0.0128, 0.8435, 0.1196], ["In", 0.506, 0.4838, 0.1464], ["O", 0.0528, 0.4488, 0.1723], ["O", 0.9842, 0.8751, 0.3784], ["Lu", 0.846, 0.4888, 0.1636], ["O", 0.1909, 0.2822, 0.7194], ["O", 0.3535, 0.4257, 0.0663], ["O", 0.3125, 0.0174, 0.6871], ["O", 0.2416, 0.8001, 0.6807], ["Lu", 0.6716, 0.985, 0.4051], ["O", 0.8044, 0.9598, 0.0688], ["O", 0.7687, 0.8392, 0.5349], ["O", 0.4581, 0.4405, 0.3308], ["In", 0.5652, 0.7852, 0.8308], ["Lu", 0.6395, 0.4817, 0.3961], ["In", 0.1451, 0.9296, 0.7722], ["O", 0.0476, 0.285, 0.3508], ["O", 0.7811, 0.4194, 0.0001], ["O", 0.4261, 0.6904, 0.9105], ["Lu", 0.1878, 0.1598, 0.3895], ["O", 0.4344, 0.6428, 0.1859], ["O", 0.9775, 0.6301, 0.5101], ["O", 0.85, 0.2927, 0.1938], ["Lu", 0.5826, 0.742, 0.2569]]}, "structure_after_r2scan": {"lattice_angstrom": [[11.244, -0.02, -0.055], [-0.02, 11.86, -0.182], [-0.055, -0.182, 11.393]], "sites_fractional": [["Lu", 0.7386, 0.5625, 0.914], ["O", 0.5236, 0.9413, 0.8862], ["O", 0.6432, 0.2961, 0.3521], ["Lu", 0.8295, 0.0656, 0.9012], ["In", 0.9034, 0.9621, 0.2222], ["Lu", 0.8594, 0.7339, 0.4015], ["O", 0.6624, 0.4264, 0.5813], ["In", 0.8459, 0.2652, 0.3838], ["In", 0.3347, 0.6881, 0.7508], ["O", 0.1735, 0.5887, 0.7144], ["In", 0.3788, 0.0391, 0.8662], ["O", 0.4019, 0.062, 0.0589], ["Lu", 0.1417, 0.9763, 0.0474], ["In", 0.5916, 0.2793, 0.9131], ["In", 0.1208, 0.213, 0.87], ["In", 0.4568, 0.2821, 0.4022], ["O", 0.205, 0.5405, 0.4455], ["Lu", 0.4064, 0.9882, 0.2602], ["In", 0.3618, 0.2061, 0.6649], ["O", 0.8481, 0.4523, 0.3852], ["O", 0.0636, 0.1157, 0.5211], ["O", 0.9828, 0.9558, 0.9312], ["O", 0.3955, 0.5387, 0.6499], ["Lu", 0.0453, 0.4653, 0.3673], ["O", 0.7278, 0.2301, 0.7956], ["O", 0.2635, 0.9872, 0.4009], ["In", 0.8459, 0.7891, 0.6913], ["O", 0.9591, 0.6221, 0.2853], ["O", 0.8543, 0.3021, 0.5636], ["O", 0.4796, 0.7852, 0.6562], ["O", 0.5152, 0.221, 0.5658], ["O", 0.9787, 0.9116, 0.6657], ["O", 0.4894, 0.8495, 0.1451], ["Lu", 0.5952, 0.9745, 0.0555], ["Lu", 0.3469, 0.6173, 0.3387], ["Lu", 0.6826, 0.2022, 0.1816], ["O", 0.1798, 0.235, 0.0482], ["O", 0.7574, 0.0863, 0.5342], ["O", 0.5419, 0.3023, 0.0964], ["O", 0.5843, 0.4529, 0.8682], ["In", 0.9227, 0.0053, 0.5317], ["O", 0.6708, 0.1359, 0.9999], ["O", 0.7406, 0.8319, 0.2877], ["O", 0.043, 0.4315, 0.5656], ["Lu", 0.0154, 0.2363, 0.1561], ["Lu", 0.8514, 0.4975, 0.5868], ["O", 0.356, 0.1758, 0.2826], ["O", 0.731, 0.6276, 0.4926], ["Lu", 0.2364, 0.4409, 0.601], ["O", 0.0704, 0.0678, 0.2139], ["In", 0.5956, 0.759, 0.517], ["O", 0.4273, 0.2148, 0.846], ["O", 0.6715, 0.5378, 0.2066], ["In", 0.0558, 0.6584, 0.1342], ["O", 0.6861, 0.7251, 0.0061], ["O", 0.2888, 0.2808, 0.4979], ["Lu", 0.3518, 0.904, 0.5518], ["O", 0.8706, 0.4901, 0.7808], ["O", 0.5297, 0.6681, 0.3737], ["O", 0.8165, 0.0976, 0.3053], ["O", 0.9074, 0.6125, 0.0213], ["O", 0.5866, 0.0549, 0.2388], ["O", 0.2153, 0.6914, 0.2224], ["In", 0.1356, 0.6888, 0.5622], ["O", 0.1929, 0.0521, 0.8746], ["O", 0.9652, 0.1922, 0.7672], ["O", 0.6863, 0.6541, 0.747], ["O", 0.5058, 0.9157, 0.4331], ["O", 0.7607, 0.8811, 0.8305], ["In", 0.5649, 0.5154, 0.7034], ["Lu", 0.8697, 0.8087, 0.9815], ["In", 0.691, 0.2367, 0.6162], ["Lu", 0.039, 0.5736, 0.8486], ["O", 0.9353, 0.1927, 0.9914], ["O", 0.0638, 0.3915, 0.8978], ["In", 0.3622, 0.2265, 0.1032], ["Lu", 0.1569, 0.853, 0.313], ["O", 0.2611, 0.9026, 0.1712], ["In", 0.8792, 0.327, 0.8721], ["O", 0.2153, 0.8376, 0.9391], ["In", 0.1769, 0.4309, 0.0408], ["O", 0.1693, 0.601, 0.9943], ["O", 0.9677, 0.7378, 0.8245], ["O", 0.2582, 0.7625, 0.4461], ["In", 0.0303, 0.2616, 0.6162], ["Lu", 0.3305, 0.7507, 0.061], ["O", 0.0136, 0.8359, 0.1362], ["In", 0.4987, 0.4639, 0.1528], ["O", 0.0457, 0.4333, 0.1711], ["O", 0.9745, 0.8902, 0.3875], ["Lu", 0.8485, 0.4776, 0.1647], ["O", 0.2015, 0.2888, 0.7163], ["O", 0.3291, 0.3998, 0.1247], ["O", 0.3527, 0.0353, 0.679], ["O", 0.2232, 0.8127, 0.6751], ["Lu", 0.6766, 0.9843, 0.3919], ["O", 0.792, 0.9596, 0.0697], ["O", 0.7599, 0.8517, 0.5346], ["O", 0.4546, 0.4501, 0.3437], ["In", 0.5884, 0.7885, 0.8333], ["Lu", 0.6432, 0.4924, 0.3936], ["In", 0.1029, 0.8896, 0.7995], ["O", 0.0452, 0.2812, 0.3491], ["O", 0.7765, 0.4081, 0.0013], ["O", 0.4358, 0.6997, 0.8975], ["Lu", 0.1815, 0.1528, 0.383], ["O", 0.4381, 0.6254, 0.1566], ["O", 0.9534, 0.6689, 0.5615], ["O", 0.8412, 0.2998, 0.2001], ["Lu", 0.6081, 0.7199, 0.1911]]}, "run_times": ["r²SCAN and HSE06 on the channel's crystal in our DFT code (4 atoms): 11 s on 16 vCPUs (Intel Xeon).", "melt, quench and vibrations of the glass with PET-MAD, 6 runs (110 atoms): 2,014 to 2,132 s each on 4 vCPUs (AMD EPYC).", "r²SCAN relaxation of the glass in our DFT code, 6 runs (110 atoms): 348 to 1,799 s each on 16 vCPUs (Intel Xeon).", "levels of the glass in our DFT code, once with HSE06 and twice with dielectric-dependent PBE0, 6 runs (110 atoms): 777 to 2,196 s each on 16 vCPUs (Intel Xeon).", "melt and quench of the insulator on the channel with PET-MAD, 10 runs (292 atoms): 897 to 1,682 s each on 16 vCPUs (AMD EPYC, Intel Xeon).", "r²SCAN relaxation of the stack in our DFT code, 10 runs (382 atoms): 546 to 1,204 s each on 16 vCPUs (Intel Xeon)."]}